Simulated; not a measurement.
{"step": "Al(N(CH3)2)2(Me-amd)* → Al(N(CH3)2)(Me-amd)* + N(CH3)2*", "abbreviations": {"Me-amd": "N,N'-dimethylacetamidinate, C4H9N2"}, "face": "RuAl(110)", "about": "Part of a network of reactions for the thermal atomic layer deposition of RuAl on itself. The slab was cut from the crystal at rev-vdW-DF2's lattice (a = 2.993 Å), and is 6.3 Å thick, with its lowest 50% of atoms held and Al and Ru outermost. In rev-vdW-DF2 its surface energy is 42% above that of the lowest face that was tried, (100), at chemical potentials midway between those of the film's equilibria with its two neighbouring solids. In rev-vdW-DF2's tests of this slab with Cl, CO and an adatom, a finer k-mesh than the energies' moved an energy of adsorption by up to 0.007 eV (0.4%), a wider cell (where the site was the same) by 0.01 eV (0.6%), and more held layers by 0.05 eV (2.7%), where the percentages are of those energies' mean size. The clean slab has no moment in rev-vdW-DF2, but r²SCAN+rVV10 has a magnetic state that is 1 meV an atom lower, which isn't used.", "method": "Plane-wave PAW DFT in our DFT code. rev-vdW-DF2 made the structures and vibrations, from starts that learned potentials proposed, and r²SCAN+rVV10, optB88-vdW and RPBE are single points on those structures. optB88-vdW is close kin to rev-vdW-DF2, so their agreement shows little, and RPBE has no dispersion, so it binds large fragments too weakly. A star marks what is adsorbed. Each fragment is alone in its cell on a clean face, where a film that grows is crowded and rough. Energies are electronic, with no zero-point energy unless they say so. The slab is Al56Ru56, with its lowest 56 atoms held, in a cell of 1.77 nm² by 25 Å, with a dipole correction. Its k-mesh is 2×2 shifted for structures and 3×3 shifted for energies, which are extrapolated from a Gaussian smearing of 0.2 eV. Each energy had a search for lower electronic states. rev-vdW-DF2's also tested for a magnet, and the other methods have spin only where it found one. Wavenumbers are with the slab held still, so by the reduced mass the stretch of a bond to one of its atoms is too low, by up to about half where that atom is much the lighter. Reactants and products are each at their lowest found, and apart, from runs that aren't among those timed here. Free molecules and solids were relaxed in rev-vdW-DF2 too, in cells and meshes of their own, and each method has one cutoff for them and the slab. Atoms count as bonded within 1.22 times the sum of their covalent radii plus 0.1 Å, and hollows of different stacking aren't told apart.", "search": "The learned potential PET-MAD began 18 scans and 40 guesses with the bonds half made, and refined the lowest, which it also tried at 24 other places. Another learned potential climbed from 32 copies of the lowest tops. DFT tried 3 of the lowest paths, and a lower one may exist. Moves between sites and conformers are taken to be faster than the step. One calculator jumped between all these structures, which is the likely cause of any warning on its trajectory's energy.", "known_errors": ["Against 15 barriers of small molecules on Ru, Rh, Ir and NiAl, derived from measurements (three are those of functionals that match molecular beams, one of them RPBE), the mean absolute error was 0.41 eV (46% of the mean size) in rev-vdW-DF2, 0.50 (55%) in r²SCAN+rVV10, 0.35 (39%) in optB88-vdW and 0.16 (18%) in RPBE. On average rev-vdW-DF2 put the 7 from the gas 0.56 eV (77%) too low, the 5 splittings on the surface 0.29 eV (31%) too low and the 3 recombinations 0.28 eV (22%) too high. In rev-vdW-DF2, 29 differences between them of over 0.2 eV (0.87 on average) were 58% off, and 86% had the right sign. So rev-vdW-DF2 missed our pass mark (0.2 eV and 25%, with differences under 50% off and 85% right in sign). RPBE met it. Trends between faces are barely tested. No measured case had a halogen, a precursor or a large ligand, or was on Mo or a silicide.", "In all 26 whole reactions that were checked against tabulated enthalpies (of metal halides, carbonyls and RuO₄), all four methods put the way from the gaseous precursor to the film too far uphill, by a mean 1.6 to 1.9 eV a molecule (47% to 57% of the mean size). Their spread doesn't show this error, and how it's shared among the steps is unknown.", "A random 162 steps were searched again on PET-MAD alone, about three times as hard and from another seed. In rev-vdW-DF2 its top was over 0.1 eV lower (about 14% of a typical barrier) in 24, and that much higher in 11. Only 10 of the lower ones were converged saddles that lead to the products, and those were at most 0.5 eV lower.", "As a test of the program alone, VASP made r²SCAN+rVV10 single points on the same structures for 1099 steps of smaller fragments without spin. Its barriers differed from our DFT code's by a mean 0.004 eV (0.6% of their mean size), and by at most 0.03."], "outcome": "The top is a saddle that was converged on DFT's forces, with a negative curvature along its mode. DFT relaxations from its two sides gave the structures before and after it. Those could stop at 0.05 eV/Å, so either may be a shelf and no true minimum.", "top_above_the_reactants_eV": {"rev-vdW-DF2": 0.52, "r²SCAN+rVV10": 0.42, "optB88-vdW": 0.58, "RPBE": 0.51, "range": "0.16 eV, 32% of their mean size (0.16 eV without RPBE)"}, "top_above_the_free_molecule_eV": {"rev-vdW-DF2": -2.16, "r²SCAN+rVV10": -2.62, "optB88-vdW": -2.06, "RPBE": 0.62, "range": "3.24 eV, 174% of their mean size (0.56 eV without RPBE)", "signs": "differ, but only by RPBE's"}, "reaction_energy_eV": {"rev-vdW-DF2": -0.29, "r²SCAN+rVV10": -0.26, "optB88-vdW": -0.3, "RPBE": -0.83, "range": "0.57 eV, 136% of their mean size (0.04 eV without RPBE)", "signs": "agree"}, "rates": {"about": "By transition-state theory, at kT/h over the highest in free energy of the top and the two sides, with no tunnelling, diffusion or count of equivalent paths. Where two fragments meet, a constant is per site, and is to be multiplied by both coverages. The adsorbate's atoms vibrate harmonically on a rigid slab, with imaginary modes and those under 50 cm⁻¹ raised to that, which understates the entropy of what is loosely bound.", "°C": [200, 300, 400], "forward": {"rev-vdW-DF2_zero_point_change_to_the_top_eV": 0.01, "rev-vdW-DF2_prefactor_over_the_top_at_300_°C_per_s": "4.5e+12", "log10_rate_constant_per_s": {"rev-vdW-DF2": [7.0, 8.0, 8.7], "r²SCAN+rVV10": [8.0, 8.9, 9.4], "optB88-vdW": [6.3, 7.4, 8.2], "RPBE": [7.2, 8.1, 8.8], "range": [1.7, 1.5, 1.2], "range_without_RPBE": [1.7, 1.5, 1.2]}}, "backward": {"rev-vdW-DF2_zero_point_change_to_the_top_eV": 0.03, "rev-vdW-DF2_prefactor_over_the_top_at_300_°C_per_s": "1.9e+10", "log10_rate_constant_per_s": {"rev-vdW-DF2": [1.4, 2.9, 3.9], "r²SCAN+rVV10": [2.8, 4.0, 4.9], "optB88-vdW": [0.6, 2.2, 3.4], "RPBE": [-4.2, -1.7, 0.0], "range": [7.0, 5.7, 4.9], "range_without_RPBE": [2.2, 1.8, 1.5]}}, "from_the_gas": {"about": "Of an ideal gas that is trapped at every collision, and then either leaves or takes this step, on 15 sites a nm².", "collisions_per_site_and_s_at_10_Pa": [5700.0, 5200.0, 4800.0], "log10_chance_per_collision": {"rev-vdW-DF2": [0.0, 0.0, 0.0], "r²SCAN+rVV10": [0.0, 0.0, 0.0], "optB88-vdW": [0.0, 0.0, 0.0], "RPBE": [-17.3, -16.1, -15.3], "range": [17.3, 16.1, 15.3], "range_without_RPBE": [0.0, 0.0, 0.0]}}}, "in_rev-vdW-DF2": {"apart": {"Al(N(CH3)2)2(Me-amd)*": "Al to 1 Al and 2 Ru; N to 1 Ru (×3); H to 1 Ru", "Al(N(CH3)2)(Me-amd)*": "Al to 1 Al and 2 Ru; N to 1 Ru", "N(CH3)2*": "H to 1 Ru; N to 1 Al and 1 Ru"}, "along_the_path": {"before": {"eV_against_the_top_on_the_structures_mesh": -0.38, "parting_Al1–N15_Å": 1.94, "bonded": "Al to 1 Al and 2 Ru; N to 1 Ru (×2); N to 1 Al; C to 1 Ru; H to 1 Ru"}, "top": {"eV_against_the_top_on_the_structures_mesh": 0.0, "parting_Al1–N15_Å": 2.54, "bonded": "Al to 1 Al and 2 Ru; N to 1 Ru (×2); N to 1 Al and 1 Ru; H to 1 Ru (×2); C to 1 Ru"}, "after": {"eV_against_the_top_on_the_structures_mesh": -0.15, "parting_Al1–N15_Å": 3.41, "bonded": "Al to 2 Al and 2 Ru; N to 1 Ru (×2); N to 1 Al and 1 Ru; H to 1 Ru (×2); C to 1 Ru"}}, "at_the_top": {"bonds_to_the_slab_Å": {"Al1–Ru(s)": [2.49, 2.51], "Al1–Al(s)": [2.61], "N6–Ru(s)": [2.28], "N15–Al(s)": [2.14], "N15–Ru(s)": [2.44], "H18–Ru(s)": [2.0], "N30–Ru(s)": [2.24], "C31–Ru(s)": [2.51], "H34–Ru(s)": [1.87]}, "own_bonds_Å": {"Al1–N6": 1.91, "C2–N6": 1.46, "N6–C7": 1.47, "C11–N15": 1.48, "N15–C16": 1.47, "Al1–N24": 1.87, "C20–N24": 1.46, "N24–C25": 1.34, "C25–C26": 1.51, "C25–N30": 1.33, "N30–C31": 1.45, "C31–H34": 1.15}, "bader_charge_e": -0.08, "bader_charges_e": {"Al1": 2.0, "C2": 0.33, "N6": -1.27, "C7": 0.3, "C11": 0.3, "N15": -1.25, "C16": 0.28, "C20": 0.35, "N24": -1.38, "C25": 1.01, "C26": 0.01, "N30": -1.1, "C31": 0.27}, "work_function_eV": {"clean": 4.91, "with_it": 3.52}, "d_band_centre_of_the_bonded_atoms_when_clean_eV": -0.83, "largest_move_of_a_slab_atom_Å": 0.44, "wavenumbers_cm-1": "136i 52 72 85 95 116 123 145 151 167 182 189 191 198 213 222 232 244 255 259 285 292 306 316 330 337 363 389 406 439 470 483 516 548 562 570 657 820 861 917 943 993 995 1005 1018 1040 1053 1063 1082 1090 1101 1103 1113 1116 1133 1162 1180 1202 1268 1320 1350 1378 1381 1383 1394 1401 1404 1407 1411 1415 1418 1421 1424 1431 1444 1452 1457 1464 1465 1513 1583 2315 2551 2774 2837 2853 2861 2862 2904 2908 2918 2928 2947 2953 2954 2957 2986 2996 3006 3024 3027 3058", "structure_Å": "Al1 0.00 0.00 2.06; C2 2.17 1.98 2.88; H3 3.16 2.26 2.47; H4 2.25 1.99 3.98; H5 1.45 2.76 2.57; N6 1.76 0.66 2.40; C7 2.66 -0.33 3.00; H8 3.71 -0.18 2.66; H9 2.66 -0.24 4.11; H10 2.38 -1.36 2.73; C11 -2.82 1.13 2.88; H12 -3.11 0.12 2.57; H13 -2.38 1.07 3.90; H14 -3.74 1.74 2.95; N15 -1.86 1.72 1.93; C16 -1.40 2.99 2.51; H17 -2.24 3.68 2.72; H18 -0.63 3.51 1.86; H19 -0.86 2.82 3.46; C20 0.02 -0.31 5.00; H21 -0.81 -0.07 5.68; H22 0.60 0.61 4.85; H23 0.68 -1.04 5.50; N24 -0.45 -0.77 3.70; C25 -1.34 -1.77 3.60; C26 -1.75 -2.51 4.85; H27 -2.65 -2.07 5.30; H28 -1.96 -3.56 4.63; H29 -0.95 -2.47 5.59; N30 -1.83 -2.07 2.40; C31 -2.98 -2.96 2.42; H32 -2.73 -4.02 2.23; H33 -3.56 -2.92 3.36; H34 -3.82 -2.56 1.73; Al(s) -1.04 1.23 0.01; Ru(s) -1.14 -1.46 0.36; Ru(s) 1.51 0.51 0.13; Ru(s) -3.38 2.22 0.07; Ru(s) -1.05 3.95 -0.05; Ru(s) -3.47 -3.05 -0.04"}}, "notes": ["Whatever has over nine atoms other than H is in a wider cell than the rest. Each energy is taken against its own cell's clean slab.", "In RPBE the reactant lies above the free molecule at this structure, so that method's rates here mean little.", "No barrier was sought between the gas and its adsorbed state."], "run_times": ["a search for a fragment's poses with the learned potential PET-MAD (146 atoms): 1,962 s on 16 vCPUs (Intel Xeon).", "a search for a step's saddles with the learned potential PET-MAD (146 atoms): 1,852 s on 16 vCPUs (Intel Xeon).", "rev-vdW-DF2 search for a saddle and its ends in our DFT code, with the learned potential PET-MAD choosing the steps (146 atoms): 1,310 s on 16 vCPUs (AMD EPYC).", "rev-vdW-DF2 relaxation of a slab in our DFT code (112 atoms): 59 s on 16 vCPUs (Intel Xeon).", "rev-vdW-DF2 single point on a slab in our DFT code, with a search for lower electronic states, 3 runs (112 to 146 atoms): 43 to 1,091 s each on 16 vCPUs (AMD EPYC, Intel Xeon).", "r²SCAN+rVV10 single point on a slab in our DFT code, with a search for lower electronic states, 2 runs (112 to 146 atoms): 177 to 335 s each on 16 vCPUs (AMD EPYC).", "optB88-vdW single point on a slab in our DFT code, with a search for lower electronic states, 2 runs (112 to 146 atoms): 192 to 302 s each on 16 vCPUs (Intel Xeon).", "RPBE single point on a slab in our DFT code, with a search for lower electronic states, 2 runs (112 to 146 atoms): 69 to 157 s each on 16 vCPUs (AMD EPYC, Intel Xeon).", "searches for saddles and their ends with a learned potential, and not DFT (146 atoms): 12 s on one shared H100.", "rev-vdW-DF2 force constants of an adsorbate by finite differences in our DFT code, 6 runs (146 atoms): 794 to 3,687 s each on 16 vCPUs (AMD EPYC, Intel Xeon)."]}